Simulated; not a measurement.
{"formula": "C10H10CaO8S2", "space_group": "P-1", "property": "orbital make-up of the electronic states", "method": {"name": "r²SCAN+rVV10, with Löwdin's projections of the states", "program": "our DFT code", "known_error": "In our tests on 61 crystals, our DFT code and VASP agreed within 0.05 eV on a centre and 1 point on a share nine times in ten, but another choice of orbitals often changes a share by 10 to 60% of itself, and typically moves a centre by 0.1 eV, or by 0.3 for an early metal's d and 0.7 for a metal's p."}, "notes": ["Our DFT code projects the states on free atoms' orbitals, made orthogonal by Löwdin's method, and our own script averages over energy, so counts and shares are approximate.", "A shell's centre is the mean energy of the middle 80% of its filled states, over all its element's atoms, and its marks are the means around their 10% and 90% points. Its count includes its share of the bonds, so a formally empty shell has one too.", "Energies are from the valence-band top, and states are counted down to −12 eV. A shell may have gaps between its marks, so its centre is a mean and needn't be a level. Weight in a distant band can pull a mark far out, and the centre too.", "The shares of the highest filled and the lowest empty state are means over any states that are degenerate with them. Those within 0.3 eV can differ, since a flatter band nearby can outweigh that state.", "The rest of the states lies in shells that aren't named, such as most elements' outer s, or in no orbital, as between the atoms. Most metals' empty p shells aren't projected on, so their neighbours' counts and shares take in part of that weight.", "The empty d shell of Ca is projected on for the shares, and not for the counts.", "The d shell of Ca is wide enough to take in part of the neighbours' states, so its weight in the filled states can be too high.", "The remaining notes are on the crystal's structure and ground state.", "The gap in r²SCAN+rVV10 is typically 20 to 30% too narrow, by our tests."], "caution": "Some of these results are doubtful; see the notes after them.", "structure": {"cell": {"a": 7.77, "b": 8.064, "c": 11.219, "alpha": 73.62, "beta": 82.95, "gamma": 84.25}, "sites": [["Ca", "2i", 0.2263, 0.2418, 0.0031], ["H", "2i", 0.0414, 0.9104, 0.1283], ["H", "2i", 0.0499, 0.7803, 0.6905], ["H", "2i", 0.067, 0.9234, 0.8541], ["H", "2i", 0.1438, 0.7676, 0.3099], ["H", "2i", 0.155, 0.9166, 0.4694], ["H", "2i", 0.3379, 0.5974, 0.8707], ["H", "2i", 0.3624, 0.2944, 0.6878], ["H", "2i", 0.3785, 0.4518, 0.4621], ["H", "2i", 0.4629, 0.2984, 0.3042], ["H", "2i", 0.503, 0.4687, 0.8674], ["C", "2i", 0.0204, 0.4476, 0.3467], ["C", "2i", 0.0297, 0.5405, 0.4363], ["C", "2i", 0.0442, 0.7134, 0.6201], ["C", "2i", 0.0959, 0.7063, 0.4052], ["C", "2i", 0.1031, 0.7901, 0.4949], ["C", "2i", 0.4023, 0.225, 0.618], ["C", "2i", 0.412, 0.3136, 0.4904], ["C", "2i", 0.442, 0.0492, 0.654], ["C", "2i", 0.4608, 0.227, 0.4014], ["C", "2i", 0.4953, 0.9535, 0.5649], ["O", "2i", 0.0161, 0.3055, 0.8585], ["O", "2i", 0.0516, 0.03, 0.1279], ["O", "2i", 0.0736, 0.4058, 0.1246], ["O", "2i", 0.2762, 0.5758, 0.1843], ["O", "2i", 0.2738, 0.8241, 0.8308], ["O", "2i", 0.3654, 0.0743, 0.8802], ["O", "2i", 0.377, 0.475, 0.8858], ["O", "2i", 0.4227, 0.1568, 0.1507], ["S", "2i", 0.0971, 0.536, 0.188], ["S", "2i", 0.4135, 0.9407, 0.8154]], "relaxed_in": "r²SCAN+rVV10", "starting_structure": "a measured one from the Crystallography Open Database"}, "values": {"filled_shells": {"H 1s": {"electrons_per_atom": 0.6, "centre_eV": -6.12, "lower_mark_eV": -9.6, "upper_mark_eV": -3.2}, "C 2p": {"electrons_per_atom": 2.9, "centre_eV": -4.62, "lower_mark_eV": -9.6, "upper_mark_eV": -0.9}, "O 2p": {"electrons_per_atom": 4.9, "centre_eV": -3.73, "lower_mark_eV": -7.5, "upper_mark_eV": -1.5}, "S 3p": {"electrons_per_atom": 1.5, "centre_eV": -7.16, "lower_mark_eV": -10.5, "upper_mark_eV": -4.8}}, "shares_within_0.3_eV_of_the_valence_band_top_percent": {"C 2p": 91, "O 2p": 8, "the rest": 1}, "shares_within_0.3_eV_of_the_conduction_band_bottom_percent": {"C 2p": 91, "O 2p": 3, "S 3p": 1, "the rest": 4}, "shares_of_the_highest_filled_state_percent": {"C 2p": 91, "O 2p": 8, "the rest": 1}, "shares_of_the_lowest_empty_state_percent": {"C 2p": 92, "O 2p": 3, "S 3p": 1, "the rest": 4}}, "ground_state": {"method": "r²SCAN+rVV10", "program": "our DFT code", "energy_above_hull_meV_per_atom": 166, "magnetic_order": "none"}, "notes_on_the_results": {"notes": ["What a shell has below the lowest energy that is counted, as in the 2s bands of N, O and F, is left out, so its count can be short. That limit may run through a band here, so the marks and centres of S 3p may depend on it."]}, "run_times": {"this_property": ["Our DFT code, r²SCAN+rVV10 single point with density of states, 2 runs (62 atoms, 48 k-points, 336-point k-mesh for the density of states): 3.5 to 4.4 min each on 16 vCPUs (AMD EPYC).", "Of these, the runs added for the analysis of the shells (methods run: r²SCAN+rVV10) used 56 vCPU-minutes.", "Of these, the runs added for the analysis of the band edges (methods run: r²SCAN+rVV10) used 70 vCPU-minutes.", "A calculation may also rest on runs that weren't added for it."]}}